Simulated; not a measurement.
{"formula": "Mg5Al2", "space_group": "C2/m", "property": "electric field gradients and quadrupole couplings", "method": {"name": "r²SCAN", "program": "dft", "known_error": "In our tests on 74 crystals, 83 quadrupole couplings of various elements lay typically 10% from the measured ones, and within 25% four times in five, though small ones can be far off."}, "notes": ["The gradients are for atoms at rest. Vzz is the tensor's principal value of largest size. A coupling is the size of eQVzz/h, for the isotope's tabulated quadrupole moment Q (Stone, IAEA, INDC(NDS)-0833, 2021). A site's number counts its element's sites in the structure's order."], "caution": "Some of these results are doubtful; see the notes after them.", "structure": {"cell": {"a": 9.636, "b": 4.364, "c": 6.871, "beta": 97.9}, "sites": [["Mg", "2a", 0, 0, 0], ["Mg", "4i", 0.1397, 0, 0.4287], ["Mg", "4i", 0.286, 0, 0.8574], ["Al", "4i", 0.4286, 0, 0.2945]], "relaxed_in": "r²SCAN", "starting_structure": "a calculated one from the Alexandria database"}, "values": {"sites": {"Mg1": {"Vzz_1e21_V_per_m2": -0.33, "asymmetry": 0.0, "isotope": "25Mg", "quadrupole_coupling_size_MHz": 1.57, "highest_NQR_line_MHz": 0.472}, "Mg2": {"Vzz_1e21_V_per_m2": 0.08, "asymmetry": 0.64, "isotope": "25Mg", "quadrupole_coupling_size_MHz": 0.372, "highest_NQR_line_MHz": 0.104}, "Mg3": {"Vzz_1e21_V_per_m2": 0.12, "asymmetry": 0.31, "isotope": "25Mg", "quadrupole_coupling_size_MHz": 0.595, "highest_NQR_line_MHz": 0.175}, "Al": {"Vzz_1e21_V_per_m2": 0.69, "asymmetry": 0.43, "Vzz_axis": "at 25° to its shortest bond (to Al)", "isotope": "27Al", "quadrupole_coupling_size_MHz": 2.45, "highest_NQR_line_MHz": 0.71}}}, "ground_state": {"method": "r²SCAN", "program": "dft", "energy_above_hull_meV_per_atom": 39, "magnetic_order": "none"}, "notes_on_the_results": {"notes": ["By Löwdin's projections, Al's p orbital along the axis of Vzz holds 1.03 electrons, and the two across it 1.16 each on average. These counts move charge from anions to cations, so they compare only between sites with like neighbours, and to about 0.03 electron. In our tests an imbalance of under 0.2 electron followed the gradient poorly.", "At Mg1, Mg2 and Mg3, a coarser mesh of k-points may change the gradient by up to a quarter, or by 0.04 × 10²¹ V/m² where it is small.", "The remaining notes are on the crystal's structure and ground state.", "Another structure of this formula, one built by analogy with a form of Mg₅Ga₂, in space group Ibam, lies 5 meV per atom below the crystal."]}, "run_times": {"this_property": ["r²SCAN single point with electric field gradients, 2 runs (7 atoms): 5 s (1,470 k-points) and 9 s (2,916 k-points) on 16 vCPUs (AMD EPYC).", "r²SCAN single point (7 atoms, 756 k-points): 10 s on 16 vCPUs (Intel Xeon).", "Together these used 6.4 vCPU-minutes."]}}